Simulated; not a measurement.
{"formula": "RbV3O6(SeO3)2", "space_group": "P6_3", "property": "band gap", "method": {"name": "HSE06, without phonons or spin–orbit coupling, but for the values that name the coupling", "program": "dft"}, "structure": {"cell": {"a": 7.095, "c": 11.555}, "sites": [["Rb", "2b", "1/3", "2/3", 0.0123], ["V", "6c", 0.122, 0.3334, 0.6868], ["Se", "2a", 0, 0, 0.4075], ["Se", "2b", "1/3", "2/3", 0.4622], ["O", "6c", 0.0811, 0.5386, 0.7129], ["O", "6c", 0.1183, 0.8668, 0.8434], ["O", "6c", 0.1228, 0.8705, 0.1547], ["O", "6c", 0.199, 0.7832, 0.525]], "relaxed_in": "r²SCAN", "starting_structure": "a measured one from the Crystallography Open Database"}, "values": {"band_gap_eV": 4.04, "gap_type": "indirect", "valence_top_at": "H", "conduction_bottom_at": "A", "least_direct_gap_eV": 4.09, "least_direct_gap_at": "M", "band_gap_with_spin_orbit_eV": 4.02}, "ground_state": {"method": "r²SCAN", "program": "dft", "energy_above_hull_meV_per_atom": 0, "band_gap_eV": 2.83, "magnetic_order": "none"}, "notes_on_the_results": {"notes": ["The gap with spin–orbit coupling is HSE06's, less the 0.02 eV that the coupling takes from the gap in r²SCAN on this structure."], "on_the_method": {"known_error": "In our tests on 35 oxides of early transition metals to which it gave over 4 eV, HSE06's gap was always wider than the measured one, mostly an edge of absorption, by 1.0 eV on average."}}, "run_times": {"this_property": ["HSE06 single point with band energies (36 atoms, 32 k-points, bands at 2 k-points): 2.1 min on 16 vCPUs (AMD EPYC).", "r²SCAN+SOC single point with band energies (36 atoms, 32 k-points, with a search for the band edges over many further k-points): 2.0 min on 16 vCPUs (AMD EPYC).", "Together these used 67 vCPU-minutes.", "Of these, the runs added for a study of the band edges with spin–orbit coupling (methods run: r²SCAN+SOC) used 32 vCPU-minutes.", "A calculation may also rest on runs that weren't added for it."]}}